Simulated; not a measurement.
{"formula": "Mo(PO4)F", "space_group": "C2/m", "property": "infrared spectrum", "method": {"name": "r²SCAN+U (U = 2.7 eV on Mo), from the harmonic vibrations at Γ and the Born charges, with those charges from Berry phases, and with the electronic permittivity in HSE06", "program": "dft", "known_error": "In our tests of r²SCAN on 200 measured infrared and Raman lines of 41 crystals, half of the frequencies were within 1.6% and nine in ten within 7%, soft ones worst, but no intensity was compared with a measurement; none of those tests was on a magnet."}, "notes": ["In our tests HSE06's electronic permittivity was 5% below the measured one in MnO, and 7 to 25% below PBEsol+U's in four oxides.", "By symmetry, the optical modes are 13Ag + 8Bg, seen in Raman spectra alone; and 7Au + 11Bu, seen in infrared spectra alone.", "Only a few kinds of bond are examined in naming a mode's motion, so it may also stretch others.", "The lines are at their harmonic, transverse frequencies. Stability away from Γ wasn't calculated. Intensities are areas, averaged over directions and for a mole of the formula as it's written. A relative one has the largest as 100, and is null where symmetry forbids the line. Brackets give the direction of the field that is absorbed. Only the main shares of the kinetic energy are given.", "The remaining notes are on the crystal's structure and ground state.", "The gap in r²SCAN+U may be too narrow, but a U on Mo or W can also open a gap in a crystal that is really a metal.", "r²SCAN+U can choose the wrong magnetic order, or give one to a crystal that really has none."], "caution": "Some of these results are doubtful; see the notes after them.", "structure": {"cell": {"a": 8.286, "b": 6.354, "c": 7.863, "beta": 117.68}, "sites": [["Mo", "4i", 0.1833, 0, 0.2117], ["P", "4i", 0.3654, 0, 0.6941], ["O", "4i", 0.2188, 0, 0.4859], ["O", "4i", 0.444, 0, 0.2939], ["O", "8j", 0.1537, 0.3075, 0.1986], ["F", "4i", 0.0956, 0, 0.9131]], "relaxed_in": "r²SCAN+U (U = 2.7 eV on Mo)", "starting_structure": "a calculated one from the Alexandria database"}, "values": {"infrared_active_lines": 18, "strongest_line_cm-1": 959, "its_intensity_km_per_mol": 2896, "total_intensity_km_per_mol": 8624, "highest_polar_longitudinal_frequency_cm-1": 1238, "lines": [{"frequency_cm-1": 21, "symmetry": "Bg", "relative_intensity": null, "raman_active": true, "kinetic_energy": "O 64%, Mo 25%"}, {"frequency_cm-1": 105, "symmetry": "Au (∥ b)", "relative_intensity": 0, "raman_active": false, "kinetic_energy": "O 82%, F 17%", "motion": "turns PO₄ groups"}, {"frequency_cm-1": 106, "symmetry": "Ag", "relative_intensity": null, "raman_active": true, "kinetic_energy": "O 41%, Mo 38%"}, {"frequency_cm-1": 113, "symmetry": "Bg", "relative_intensity": null, "raman_active": true, "kinetic_energy": "O 74%", "motion": "turns PO₄ groups"}, {"frequency_cm-1": 158, "symmetry": "Bg", "relative_intensity": null, "raman_active": true, "kinetic_energy": "O 51%, Mo 23%"}, {"frequency_cm-1": 178, "symmetry": "Bu (⊥ b)", "relative_intensity": 0, "raman_active": false, "kinetic_energy": "O 88%", "motion": "turns PO₄ groups"}, {"frequency_cm-1": 185, "symmetry": "Ag", "relative_intensity": null, "raman_active": true, "kinetic_energy": "O 70%, Mo 17%"}, {"frequency_cm-1": 209, "symmetry": "Au (∥ b)", "relative_intensity": 0, "raman_active": false, "kinetic_energy": "O 80%", "motion": "turns PO₄ groups"}, {"frequency_cm-1": 221, "symmetry": "Bg", "relative_intensity": null, "raman_active": true, "kinetic_energy": "F 61%, O 26%"}, {"frequency_cm-1": 228, "symmetry": "Ag", "relative_intensity": null, "raman_active": true, "kinetic_energy": "Mo 56%, O 29%"}, {"frequency_cm-1": 250, "symmetry": "Au (∥ b)", "relative_intensity": 7, "raman_active": false, "kinetic_energy": "F 53%, O 27%, Mo 20%"}, {"frequency_cm-1": 274, "symmetry": "Ag", "relative_intensity": null, "raman_active": true, "kinetic_energy": "O 52%, Mo 31%"}, {"frequency_cm-1": 280, "symmetry": "Bu (⊥ b)", "relative_intensity": 13, "raman_active": false, "kinetic_energy": "O 47%, Mo 43%"}, {"frequency_cm-1": 324, "symmetry": "Bu (⊥ b)", "relative_intensity": 2, "raman_active": false, "kinetic_energy": "O 50%, F 23%, Mo 16%"}, {"frequency_cm-1": 335, "symmetry": "Ag", "relative_intensity": null, "raman_active": true, "kinetic_energy": "O 55%, Mo 31%"}, {"frequency_cm-1": 364, "symmetry": "Ag", "relative_intensity": null, "raman_active": true, "kinetic_energy": "F 81%", "motion": "stretches Mo–F"}, {"frequency_cm-1": 365, "symmetry": "Bu (⊥ b)", "relative_intensity": 11, "raman_active": false, "kinetic_energy": "O 60%, F 31%", "motion": "bends PO₄ groups"}, {"frequency_cm-1": 391, "symmetry": "Au (∥ b)", "relative_intensity": 27, "raman_active": false, "kinetic_energy": "O 83%"}, {"frequency_cm-1": 395, "symmetry": "Bg", "relative_intensity": null, "raman_active": true, "kinetic_energy": "O 82%"}, {"frequency_cm-1": 398, "symmetry": "Au (∥ b)", "relative_intensity": 1, "raman_active": false, "kinetic_energy": "O 91%", "motion": "bends PO₄ groups"}, {"frequency_cm-1": 408, "symmetry": "Bu (⊥ b)", "relative_intensity": 10, "raman_active": false, "kinetic_energy": "F 62%, Mo 19%, O 18%", "motion": "stretches Mo–F"}, {"frequency_cm-1": 408, "symmetry": "Ag", "relative_intensity": null, "raman_active": true, "kinetic_energy": "O 75%, F 17%", "motion": "bends PO₄ groups"}, {"frequency_cm-1": 413, "symmetry": "Bg", "relative_intensity": null, "raman_active": true, "kinetic_energy": "O 94%", "motion": "bends PO₄ groups"}, {"frequency_cm-1": 453, "symmetry": "Ag", "relative_intensity": null, "raman_active": true, "kinetic_energy": "F 78%", "motion": "stretches Mo–F"}, {"frequency_cm-1": 454, "symmetry": "Bu (⊥ b)", "relative_intensity": 6, "raman_active": false, "kinetic_energy": "F 60%, O 27%", "motion": "stretches Mo–F"}, {"frequency_cm-1": 558, "symmetry": "Au (∥ b)", "relative_intensity": 3, "raman_active": false, "kinetic_energy": "O 48%, P 36%, Mo 16%", "motion": "bends PO₄ groups"}, {"frequency_cm-1": 559, "symmetry": "Bg", "relative_intensity": null, "raman_active": true, "kinetic_energy": "O 50%, P 37%", "motion": "bends PO₄ groups"}, {"frequency_cm-1": 585, "symmetry": "Bu (⊥ b)", "relative_intensity": 3, "raman_active": false, "kinetic_energy": "O 60%, P 37%", "motion": "bends PO₄ groups"}, {"frequency_cm-1": 611, "symmetry": "Ag", "relative_intensity": null, "raman_active": true, "kinetic_energy": "O 60%, P 34%", "motion": "bends PO₄ groups"}, {"frequency_cm-1": 629, "symmetry": "Bu (⊥ b)", "relative_intensity": 3, "raman_active": false, "kinetic_energy": "O 54%, P 41%", "motion": "bends PO₄ groups"}, {"frequency_cm-1": 649, "symmetry": "Ag", "relative_intensity": null, "raman_active": true, "kinetic_energy": "O 62%, P 32%", "motion": "bends PO₄ groups"}, {"frequency_cm-1": 957, "symmetry": "Bg", "relative_intensity": null, "raman_active": true, "kinetic_energy": "O 59%, P 41%", "motion": "stretches P–O antisymmetrically"}, {"frequency_cm-1": 959, "symmetry": "Au (∥ b)", "relative_intensity": 100, "raman_active": false, "kinetic_energy": "O 59%, P 41%", "motion": "stretches P–O antisymmetrically"}, {"frequency_cm-1": 972, "symmetry": "Bu (⊥ b)", "relative_intensity": 71, "raman_active": false, "kinetic_energy": "O 70%, P 30%", "motion": "stretches P–O antisymmetrically"}, {"frequency_cm-1": 974, "symmetry": "Ag", "relative_intensity": null, "raman_active": true, "kinetic_energy": "O 69%, P 31%", "motion": "stretches P–O antisymmetrically"}, {"frequency_cm-1": 1067, "symmetry": "Bu (⊥ b)", "relative_intensity": 4, "raman_active": false, "kinetic_energy": "O 98%", "motion": "stretches P–O symmetrically"}, {"frequency_cm-1": 1070, "symmetry": "Ag", "relative_intensity": null, "raman_active": true, "kinetic_energy": "O 75%, P 25%", "motion": "stretches P–O"}, {"frequency_cm-1": 1088, "symmetry": "Ag", "relative_intensity": null, "raman_active": true, "kinetic_energy": "O 86%", "motion": "stretches P–O"}, {"frequency_cm-1": 1144, "symmetry": "Bu (⊥ b)", "relative_intensity": 37, "raman_active": false, "kinetic_energy": "O 66%, P 33%", "motion": "stretches P–O antisymmetrically"}]}, "ground_state": {"method": "r²SCAN+U", "program": "dft", "energy_above_hull_meV_per_atom": 26, "magnetic_order": "antiferromagnetic"}, "notes_on_the_results": {"notes": ["The Born charges, as means over directions and each element's atoms, are 5.01 for Mo, 4.87 for P, −2.14 for O and −1.30 for F. A line's dipole needn't follow from the mean Born charges, since their principal values run from 3.56 to 5.91 for Mo, from 3.96 to 5.73 for P, from −4.66 to −0.83 for O and from −2.37 to −0.63 for F.", "The lowest vibration at Γ, at 21 cm⁻¹, is too near zero to tell whether the crystal would distort.", "The remaining notes are on the crystal's structure and ground state.", "A U works against bonds between atoms of Mo or W, and favours moments in their place. In this crystal, atoms of Mo or W have moments, and their polyhedra share edges or faces. Not all such neighbours really bond. But if these do, their moments, their couplings and the gap may be false, and a form with shorter bonds may be more stable. An oxide may also seem much more stable than it is: of 36 with such moments, the U lowered the energy above the hull in 28, and by over 100 meV per atom in 11."]}, "run_times": {"this_property": ["r²SCAN+U finite-difference Γ-point phonons with their ground state (14 atoms, 98 k-points, spin-polarised): 16 min on 16 vCPUs (Intel Xeon).", "r²SCAN+U single point with Berry-phase polarisation, 27 runs (14 atoms, 6×6×6 k-mesh, spin-polarised): 12 to 55 s each on 16 vCPUs, summing to 14 min.", "HSE06 single point (14 atoms, 30 k-points, spin-polarised): 2.5 min on 16 vCPUs (Intel Xeon).", "HSE06 DFPT permittivity and Born charges with their ground state (14 atoms, 30 k-points, further k-points of its own for the field's response, spin-polarised): 4.5 min on 32 vCPUs (Intel Xeon).", "Together these used 11 vCPU-hours."]}}